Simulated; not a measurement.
{"material": "amorphous Sc₂Ti₂O₇ on GaN", "family": "amorphous insulators on GaN and silicon carbide", "design": {"channel": "GaN", "host": "Ti", "guest": "Sc", "share": 0.5, "nitrogen": 0}, "what": "one periodic stack of amorphous Sc₂Ti₂O₇ and GaN(0001), with two interfaces", "formula": "Ga120Sc20Ti20H18N120O79", "method": "Quenched from the melt with the learned potential PET-MAD, and partly relaxed in r²SCAN with the channel's inner planes held. The barriers use this stack's line-up, HSE06 edges for the channel, and dielectric-dependent PBE0 edges for the vibrating glass. The channel is two mirrored halves, whose backs are capped with hydrogen and face each other across a gap.", "check_against_measurements": {"summary": "Barriers for holes were compared with 18 photoemission values from three groups, mostly of simple oxides on GaN. A change of insulator within one group's values was 0.63 eV off, against 1.03 eV for predicting no change, but among the metal oxides alone it was hardly better than predicting no change. Barriers for electrons failed the same check (1.6 eV off, no better than no change), and oxynitrides, the interface's own dipole and the other properties are unchecked.", "properties": {"barrier for holes": {"bar": "missed, with an error in a change of 0.63 eV, where 0.5 was allowed and predicting no change gives 1.03", "least_change_taken_as_resolved": "0.65 eV"}}, "failed": {"barrier for electrons": "an error in a change of 1.63 eV, against a bar of 0.50 and 1.60 for predicting no change"}}, "known_limit": "Against 12 measured cases on GaN and SiC, ten of this method's conduction edges were within about 0.8 eV, as often high as low. MgO's was about 3 eV too low, and that of an oxide of Al and Ti 1.5 eV too high. So a change in the barrier for electrons between insulators was no better than predicting none.", "caveats": ["By our own rule, a cell is partly crystallised if its cations' strongest Bragg peak is over half a perfect crystal's. Glassy ones have 0.15 to 0.4 of it, and some lie between.", "The hybrid's gaps of these glasses can miss those of real films by about 2 eV either way. Silica's is 9.9 eV against a measured 8.9 (Afanas'ev and Stesmans, 2000), and MgO's barriers on GaN are 2.3 eV for holes and 0.1 for electrons, against a measured 1.2 and 2.8 (Supardan and colleagues, 2019)."], "against_photoemission": "This very pair wasn't compared. In the check's TiO₂ on GaN, the insulator's conduction edge over the channel's valence edge is 0.53 eV above one group's measured value, and the barrier for holes is 0.34 eV above one group's measured value. This design may miss by another amount.", "quench_ps": 13.8, "partly_crystallised": false, "strongest_bragg_peak_of_the_cations": 0.357, "barriers_ev": {"electrons": 0.856, "holes": 1.076}, "r2scan_gap_at_one_k_point_ev": 2.288, "largest_force_left_ev_angstrom": 0.576, "structure_from_learned_potential": {"lattice_angstrom": [[9.567, 5.524, 0.0], [-9.567, 5.524, 0.0], [0.0, 0.0, 45.959]], "sites_fractional": [["Ga", 0.0011, 0.4965, 0.6104], ["Ga", 0.1625, 0.8273, 0.6085], ["Ga", 0.0047, 0.998, 0.6129], ["Ga", 0.1647, 0.3303, 0.6095], ["Ga", 0.3328, 0.6692, 0.6103], ["Ga", 0.334, 0.1685, 0.611], ["Ga", 0.5032, 0.5008, 0.6093], ["Ga", 0.668, 0.8299, 0.6107], ["Ga", 0.498, 0.9985, 0.6098], ["Ga", 0.664, 0.3295, 0.6099], ["Ga", 0.8331, 0.666, 0.6096], ["Ga", 0.8325, 0.1655, 0.6121], ["N", 0.1657, 0.6621, 0.5953], ["N", 0.3308, 0.9989, 0.5969], ["N", 0.1662, 0.1646, 0.5966], ["N", 0.3338, 0.5014, 0.5972], ["N", 0.5019, 0.8334, 0.5969], ["N", 0.5002, 0.3328, 0.5959], ["N", 0.6682, 0.6654, 0.5954], ["N", 0.8365, 0.9992, 0.5985], ["N", 0.6652, 0.1632, 0.5967], ["N", 0.8326, 0.4975, 0.5969], ["N", 0.9987, 0.8318, 0.596], ["N", 0.9978, 0.329, 0.596], ["Ga", 0.1664, 0.6655, 0.5535], ["Ga", 0.3331, 0.0004, 0.5541], ["Ga", 0.1663, 0.1659, 0.5543], ["Ga", 0.3333, 0.5003, 0.5542], ["Ga", 0.5005, 0.8332, 0.5541], ["Ga", 0.5, 0.3331, 0.5538], ["Ga", 0.667, 0.6666, 0.5535], ["Ga", 0.8345, 0.0003, 0.5551], ["Ga", 0.667, 0.1663, 0.5541], ["Ga", 0.8334, 0.4997, 0.5542], ["Ga", 0.9996, 0.8336, 0.5538], ["Ga", 0.9994, 0.3325, 0.554], ["N", 0.0, 0.5, 0.5401], ["N", 0.1667, 0.8333, 0.5401], ["N", 0.0, 0.0, 0.5401], ["N", 0.1667, 0.3333, 0.5401], ["N", 0.3333, 0.6667, 0.5401], ["N", 0.3333, 0.1667, 0.5401], ["N", 0.5, 0.5, 0.5401], ["N", 0.6667, 0.8333, 0.5401], ["N", 0.5, 0.0, 0.5401], ["N", 0.6667, 0.3333, 0.5401], ["N", 0.8333, 0.6667, 0.5401], ["N", 0.8333, 0.1667, 0.5401], ["Ga", 0.0, 0.5, 0.4975], ["Ga", 0.1667, 0.8333, 0.4975], ["Ga", 0.0, 0.0, 0.4975], ["Ga", 0.1667, 0.3333, 0.4975], ["Ga", 0.3333, 0.6667, 0.4975], ["Ga", 0.3333, 0.1667, 0.4975], ["Ga", 0.5, 0.5, 0.4975], ["Ga", 0.6667, 0.8333, 0.4975], ["Ga", 0.5, 0.0, 0.4975], ["Ga", 0.6667, 0.3333, 0.4975], ["Ga", 0.8333, 0.6667, 0.4975], ["Ga", 0.8333, 0.1667, 0.4975], ["N", 0.1667, 0.6667, 0.4835], ["N", 0.3333, 1.0, 0.4835], ["N", 0.1667, 0.1667, 0.4835], ["N", 0.3333, 0.5, 0.4835], ["N", 0.5, 0.8333, 0.4835], ["N", 0.5, 0.3333, 0.4835], ["N", 0.6667, 0.6667, 0.4835], ["N", 0.8333, 1.0, 0.4835], ["N", 0.6667, 0.1667, 0.4835], ["N", 0.8333, 0.5, 0.4835], ["N", 0.0, 0.8333, 0.4835], ["N", 1.0, 0.3333, 0.4835], ["Ga", 0.1667, 0.6667, 0.441], ["Ga", 0.3333, 1.0, 0.441], ["Ga", 0.1667, 0.1667, 0.441], ["Ga", 0.3333, 0.5, 0.441], ["Ga", 0.5, 0.8333, 0.441], ["Ga", 0.5, 0.3333, 0.441], ["Ga", 0.6667, 0.6667, 0.441], ["Ga", 0.8333, 1.0, 0.441], ["Ga", 0.6667, 0.1667, 0.441], ["Ga", 0.8333, 0.5, 0.441], ["Ga", 0.0, 0.8333, 0.441], ["Ga", 1.0, 0.3333, 0.441], ["N", 0.0, 0.5, 0.427], ["N", 0.1667, 0.8333, 0.427], ["N", 0.0, 0.0, 0.427], ["N", 0.1667, 0.3333, 0.427], ["N", 0.3333, 0.6667, 0.427], ["N", 0.3333, 0.1667, 0.427], ["N", 0.5, 0.5, 0.427], ["N", 0.6667, 0.8333, 0.427], ["N", 0.5, 0.0, 0.427], ["N", 0.6667, 0.3333, 0.427], ["N", 0.8333, 0.6667, 0.427], ["N", 0.8333, 0.1667, 0.427], ["Ga", 0.0, 0.5, 0.3845], ["Ga", 0.1667, 0.8333, 0.3845], ["Ga", 0.0, 0.0, 0.3845], ["Ga", 0.1667, 0.3333, 0.3845], ["Ga", 0.3333, 0.6667, 0.3845], ["Ga", 0.3333, 0.1667, 0.3845], ["Ga", 0.5, 0.5, 0.3845], ["Ga", 0.6667, 0.8333, 0.3845], ["Ga", 0.5, 0.0, 0.3845], ["Ga", 0.6667, 0.3333, 0.3845], ["Ga", 0.8333, 0.6667, 0.3845], ["Ga", 0.8333, 0.1667, 0.3845], ["N", 0.1667, 0.6667, 0.3705], ["N", 0.3333, 1.0, 0.3705], ["N", 0.1667, 0.1667, 0.3705], ["N", 0.3333, 0.5, 0.3705], ["N", 0.5, 0.8333, 0.3705], ["N", 0.5, 0.3333, 0.3705], ["N", 0.6667, 0.6667, 0.3705], ["N", 0.8333, 1.0, 0.3705], ["N", 0.6667, 0.1667, 0.3705], ["N", 0.8333, 0.5, 0.3705], ["N", 0.0, 0.8333, 0.3705], ["N", 1.0, 0.3333, 0.3705], ["H", 0.3333, 1.0, 0.3483], ["H", 0.1667, 0.1667, 0.3483], ["H", 0.3333, 0.5, 0.3483], ["H", 0.5, 0.8333, 0.3483], ["H", 0.6667, 0.6667, 0.3483], ["H", 0.6667, 0.1667, 0.3483], ["H", 0.8333, 0.5, 0.3483], ["H", 0.0, 0.8333, 0.3483], ["H", 1.0, 0.3333, 0.3483], ["Ga", 0.9963, 0.5075, 0.9999], ["Ga", 0.1616, 0.8365, 0.9996], ["Ga", 0.9987, 0.0053, 0.998], ["Ga", 0.1666, 0.3369, 0.0001], ["Ga", 0.3313, 0.6722, 0.9994], ["Ga", 0.3306, 0.173, 0.9989], ["Ga", 0.4967, 0.5034, 0.0018], ["Ga", 0.6645, 0.8384, 0.0005], ["Ga", 0.4984, 0.0035, 0.0008], ["Ga", 0.6643, 0.3388, 1.0], ["Ga", 0.8318, 0.6714, 0.0011], ["Ga", 0.8278, 0.1714, 0.9989], ["N", 0.1637, 0.6712, 0.014], ["N", 0.3297, 0.0043, 0.0129], ["N", 0.1648, 0.171, 0.0141], ["N", 0.3313, 0.5057, 0.0142], ["N", 0.4971, 0.8354, 0.0146], ["N", 0.4973, 0.3355, 0.0142], ["N", 0.6646, 0.6717, 0.014], ["N", 0.8328, 0.0069, 0.0131], ["N", 0.6638, 0.1721, 0.0142], ["N", 0.8306, 0.5038, 0.0147], ["N", 0.9972, 0.8378, 0.014], ["N", 0.9974, 0.3377, 0.0122], ["Ga", 0.1665, 0.6674, 0.0563], ["Ga", 0.3327, 0.0007, 0.0559], ["Ga", 0.1665, 0.1669, 0.0561], ["Ga", 0.3329, 0.5009, 0.0565], ["Ga", 0.4995, 0.8331, 0.0566], ["Ga", 0.4996, 0.3328, 0.0565], ["Ga", 0.6667, 0.6676, 0.0566], ["Ga", 0.8341, 0.0013, 0.0558], ["Ga", 0.6666, 0.1675, 0.0564], ["Ga", 0.8331, 0.5003, 0.0567], ["Ga", 0.0, 0.8344, 0.0562], ["Ga", 0.9996, 0.3337, 0.0557], ["N", 0.0, 0.5, 0.0704], ["N", 0.1667, 0.8333, 0.0704], ["N", 0.0, 0.0, 0.0704], ["N", 0.1667, 0.3333, 0.0704], ["N", 0.3333, 0.6667, 0.0704], ["N", 0.3333, 0.1667, 0.0704], ["N", 0.5, 0.5, 0.0704], ["N", 0.6667, 0.8333, 0.0704], ["N", 0.5, 0.0, 0.0704], ["N", 0.6667, 0.3333, 0.0704], ["N", 0.8333, 0.6667, 0.0704], ["N", 0.8333, 0.1667, 0.0704], ["Ga", 0.0, 0.5, 0.113], ["Ga", 0.1667, 0.8333, 0.113], ["Ga", 0.0, 0.0, 0.113], ["Ga", 0.1667, 0.3333, 0.113], ["Ga", 0.3333, 0.6667, 0.113], ["Ga", 0.3333, 0.1667, 0.113], ["Ga", 0.5, 0.5, 0.113], ["Ga", 0.6667, 0.8333, 0.113], ["Ga", 0.5, 0.0, 0.113], ["Ga", 0.6667, 0.3333, 0.113], ["Ga", 0.8333, 0.6667, 0.113], ["Ga", 0.8333, 0.1667, 0.113], ["N", 0.1667, 0.6667, 0.127], ["N", 0.3333, 1.0, 0.127], ["N", 0.1667, 0.1667, 0.127], ["N", 0.3333, 0.5, 0.127], ["N", 0.5, 0.8333, 0.127], ["N", 0.5, 0.3333, 0.127], ["N", 0.6667, 0.6667, 0.127], ["N", 0.8333, 1.0, 0.127], ["N", 0.6667, 0.1667, 0.127], ["N", 0.8333, 0.5, 0.127], ["N", 0.0, 0.8333, 0.127], ["N", 1.0, 0.3333, 0.127], ["Ga", 0.1667, 0.6667, 0.1695], ["Ga", 0.3333, 1.0, 0.1695], ["Ga", 0.1667, 0.1667, 0.1695], ["Ga", 0.3333, 0.5, 0.1695], ["Ga", 0.5, 0.8333, 0.1695], ["Ga", 0.5, 0.3333, 0.1695], ["Ga", 0.6667, 0.6667, 0.1695], ["Ga", 0.8333, 1.0, 0.1695], ["Ga", 0.6667, 0.1667, 0.1695], ["Ga", 0.8333, 0.5, 0.1695], ["Ga", 0.0, 0.8333, 0.1695], ["Ga", 1.0, 0.3333, 0.1695], ["N", 0.0, 0.5, 0.1835], ["N", 0.1667, 0.8333, 0.1835], ["N", 0.0, 0.0, 0.1835], ["N", 0.1667, 0.3333, 0.1835], ["N", 0.3333, 0.6667, 0.1835], ["N", 0.3333, 0.1667, 0.1835], ["N", 0.5, 0.5, 0.1835], ["N", 0.6667, 0.8333, 0.1835], ["N", 0.5, 0.0, 0.1835], ["N", 0.6667, 0.3333, 0.1835], ["N", 0.8333, 0.6667, 0.1835], ["N", 0.8333, 0.1667, 0.1835], ["Ga", 0.0, 0.5, 0.226], ["Ga", 0.1667, 0.8333, 0.226], ["Ga", 0.0, 0.0, 0.226], ["Ga", 0.1667, 0.3333, 0.226], ["Ga", 0.3333, 0.6667, 0.226], ["Ga", 0.3333, 0.1667, 0.226], ["Ga", 0.5, 0.5, 0.226], ["Ga", 0.6667, 0.8333, 0.226], ["Ga", 0.5, 0.0, 0.226], ["Ga", 0.6667, 0.3333, 0.226], ["Ga", 0.8333, 0.6667, 0.226], ["Ga", 0.8333, 0.1667, 0.226], ["N", 0.1667, 0.6667, 0.24], ["N", 0.3333, 1.0, 0.24], ["N", 0.1667, 0.1667, 0.24], ["N", 0.3333, 0.5, 0.24], ["N", 0.5, 0.8333, 0.24], ["N", 0.5, 0.3333, 0.24], ["N", 0.6667, 0.6667, 0.24], ["N", 0.8333, 1.0, 0.24], ["N", 0.6667, 0.1667, 0.24], ["N", 0.8333, 0.5, 0.24], ["N", 0.0, 0.8333, 0.24], ["N", 1.0, 0.3333, 0.24], ["H", 0.3333, 1.0, 0.2622], ["H", 0.1667, 0.1667, 0.2622], ["H", 0.3333, 0.5, 0.2622], ["H", 0.5, 0.8333, 0.2622], ["H", 0.6667, 0.6667, 0.2622], ["H", 0.6667, 0.1667, 0.2622], ["H", 0.8333, 0.5, 0.2622], ["H", 0.0, 0.8333, 0.2622], ["H", 1.0, 0.3333, 0.2622], ["O", 0.7746, 0.2773, 0.752], ["Sc", 0.5108, 0.7965, 0.7277], ["Ti", 0.6613, 0.5296, 0.9413], ["O", 0.5015, 0.1844, 0.6965], ["O", 0.9472, 0.6153, 0.7043], ["O", 0.7876, 0.4128, 0.8242], ["O", 0.468, 0.4437, 0.7444], ["O", 0.6816, 0.9956, 0.7028], ["O", 0.5407, 0.2332, 0.8569], ["O", 0.6567, 0.4977, 0.6904], ["O", 0.2211, 0.0891, 0.787], ["Ti", 0.6105, 0.2823, 0.8202], ["O", 0.0169, 0.2773, 0.8651], ["Ti", 0.1174, 0.9002, 0.7806], ["O", 0.957, 0.9098, 0.7763], ["O", 0.5284, 0.9728, 0.8515], ["O", 0.6619, 0.7456, 0.7514], ["O", 0.3855, 0.863, 0.7066], ["O", 0.1534, 0.8363, 0.9584], ["Ti", 0.319, 0.3373, 0.9355], ["Sc", 0.0025, 0.3291, 0.6757], ["O", 0.5093, 0.5938, 0.8033], ["O", 0.8258, 0.8352, 0.8677], ["O", 0.9864, 0.4738, 0.6499], ["Sc", 0.6207, 0.5535, 0.7729], ["Ti", 0.661, 0.6731, 0.6762], ["O", 0.5061, 0.6532, 0.6982], ["Ti", 0.823, 0.8381, 0.9053], ["O", 0.5102, 0.3966, 0.9106], ["Ti", 0.3863, 0.6067, 0.825], ["O", 0.7874, 0.1761, 0.9584], ["O", 0.3141, 0.4831, 0.9125], ["O", 0.3082, 0.4371, 0.8475], ["Ti", 0.3231, 0.8424, 0.6683], ["O", 0.5323, 0.3414, 0.7927], ["O", 0.0202, 0.5372, 0.7616], ["Sc", 0.6594, 0.151, 0.6778], ["Ti", 0.8094, 0.3385, 0.9346], ["O", 0.3091, 0.6777, 0.9598], ["O", 0.6527, 0.3179, 0.6506], ["O", 0.8777, 0.0441, 0.7474], ["O", 0.241, 0.1125, 0.727], ["O", 0.6062, 0.1213, 0.8029], ["O", 0.8222, 0.6597, 0.9606], ["Sc", 0.0076, 0.8122, 0.6753], ["O", 0.1954, 0.3648, 0.9601], ["O", 0.6626, 0.6692, 0.9138], ["O", 0.0891, 0.7472, 0.8015], ["O", 0.7798, 0.6627, 0.8033], ["Ti", 0.7656, 0.8915, 0.773], ["O", 0.5249, 0.9182, 0.9111], ["Sc", 0.2124, 0.6641, 0.7791], ["O", 0.8221, 0.0091, 0.9123], ["Ti", 0.5584, 0.9335, 0.8173], ["Ti", 0.0004, 0.6787, 0.9332], ["O", 0.0466, 0.9882, 0.6518], ["O", 0.3939, 0.7785, 0.8061], ["O", 0.4785, 0.9866, 0.651], ["Ti", 0.847, 0.0001, 0.7073], ["O", 0.1801, 0.1948, 0.9124], ["O", 0.9876, 0.5212, 0.9592], ["Sc", 0.377, 0.2476, 0.761], ["Ti", 0.8836, 0.475, 0.7341], ["Ti", 0.3172, 0.0011, 0.7229], ["O", 0.7077, 0.8935, 0.8113], ["O", 0.192, 0.458, 0.702], ["O", 0.2102, 0.314, 0.7551], ["O", 0.6824, 0.3708, 0.9598], ["O", 0.7812, 0.5244, 0.7567], ["O", 0.822, 0.1742, 0.652], ["O", 0.3204, 0.1915, 0.9586], ["O", 0.3264, 0.9977, 0.9101], ["O", 0.6686, 0.794, 0.6496], ["O", 0.6121, 0.9474, 0.7625], ["O", 0.3319, 0.6864, 0.6516], ["Sc", 0.1634, 0.0174, 0.9343], ["O", 0.142, 0.6747, 0.9153], ["Sc", 0.0649, 0.1372, 0.7729], ["O", 0.349, 0.2023, 0.6504], ["O", 0.0482, 0.2123, 0.8086], ["Sc", 0.4769, 0.5446, 0.8847], ["Sc", 0.9978, 0.1981, 0.9038], ["O", 0.681, 0.2341, 0.9069], ["Ti", 0.1236, 0.3515, 0.8344], ["O", 0.3414, 0.6308, 0.7491], ["Sc", 0.191, 0.1467, 0.6804], ["Sc", 0.338, 0.8527, 0.9353], ["Ti", 0.5027, 0.3309, 0.6774], ["Sc", 0.1687, 0.5156, 0.9356], ["O", 0.2102, 0.8633, 0.7515], ["O", 0.5096, 0.511, 0.6497], ["O", 0.9844, 0.8255, 0.9144], ["Ti", 0.3125, 0.461, 0.732], ["O", 0.502, 0.4899, 0.9614], ["O", 0.8413, 0.6675, 0.6504], ["O", 0.9762, 0.3523, 0.9199], ["O", 0.5034, 0.9899, 0.9613], ["O", 0.1529, 0.788, 0.6479], ["Ti", 0.6272, 0.1244, 0.762], ["Sc", 0.6579, 0.403, 0.8834], ["Sc", 0.8921, 0.5717, 0.7958], ["O", 0.5079, 0.6998, 0.8549], ["O", 0.6257, 0.531, 0.8594], ["Sc", 0.3338, 0.5065, 0.6693], ["O", 0.3516, 0.3491, 0.6939], ["O", 0.2178, 0.9455, 0.6883], ["Ti", 0.6612, 0.9914, 0.9396], ["O", 0.836, 0.3392, 0.6981], ["O", 0.0037, 0.1477, 0.6939], ["O", 0.8352, 0.8308, 0.6964], ["O", 0.6649, 0.8607, 0.9606], ["O", 0.1647, 0.3374, 0.6497], ["Sc", 0.5014, 0.065, 0.8875], ["O", 0.1844, 0.5227, 0.812], ["Sc", 0.8309, 0.4895, 0.671], ["O", 0.0196, 0.0135, 0.9593], ["O", 0.4648, 0.1179, 0.7509], ["O", 0.8187, 0.5141, 0.9146], ["Sc", 0.6932, 0.7107, 0.8365]]}, "structure_after_r2scan": {"lattice_angstrom": [[9.567, 5.524, 0.0], [-9.567, 5.524, 0.0], [0.0, 0.0, 45.959]], "sites_fractional": [["Ga", 0.999, 0.4967, 0.6107], ["Ga", 0.1646, 0.8311, 0.6109], ["Ga", 0.0006, 0.9961, 0.6116], ["Ga", 0.1627, 0.3285, 0.6095], ["Ga", 0.3328, 0.6671, 0.6088], ["Ga", 0.3336, 0.169, 0.6105], ["Ga", 0.5021, 0.4997, 0.6097], ["Ga", 0.6661, 0.829, 0.6109], ["Ga", 0.5001, 0.9994, 0.6094], ["Ga", 0.6622, 0.3288, 0.6106], ["Ga", 0.8328, 0.6667, 0.6103], ["Ga", 0.8312, 0.1655, 0.6123], ["N", 0.1649, 0.6651, 0.5964], ["N", 0.3317, 0.9996, 0.5972], ["N", 0.1648, 0.1637, 0.5963], ["N", 0.3322, 0.4987, 0.597], ["N", 0.5012, 0.8328, 0.5963], ["N", 0.5, 0.3331, 0.5959], ["N", 0.6674, 0.6649, 0.5957], ["N", 0.8335, 0.9987, 0.5982], ["N", 0.6658, 0.1649, 0.5966], ["N", 0.8307, 0.4973, 0.5973], ["N", 0.0001, 0.8307, 0.5965], ["N", 0.9972, 0.3298, 0.5964], ["Ga", 0.1659, 0.6664, 0.554], ["Ga", 0.3328, 0.0001, 0.5543], ["Ga", 0.1662, 0.166, 0.5541], ["Ga", 0.3332, 0.4996, 0.5541], ["Ga", 0.5008, 0.8335, 0.5539], ["Ga", 0.5002, 0.3333, 0.5539], ["Ga", 0.6671, 0.6665, 0.5538], ["Ga", 0.8338, 0.0003, 0.555], ["Ga", 0.6671, 0.1668, 0.5541], ["Ga", 0.8328, 0.4997, 0.5545], ["Ga", 0.0001, 0.8331, 0.5541], ["Ga", 0.9992, 0.3326, 0.5542], ["N", 0.0, 0.5, 0.5401], ["N", 0.1667, 0.8333, 0.5401], ["N", 0.0, 0.0, 0.5401], ["N", 0.1667, 0.3333, 0.5401], ["N", 0.3333, 0.6667, 0.5401], ["N", 0.3333, 0.1667, 0.5401], ["N", 0.5, 0.5, 0.5401], ["N", 0.6667, 0.8333, 0.5401], ["N", 0.5, 0.0, 0.5401], ["N", 0.6667, 0.3333, 0.5401], ["N", 0.8333, 0.6667, 0.5401], ["N", 0.8333, 0.1667, 0.5401], ["Ga", 0.0, 0.5, 0.4975], ["Ga", 0.1667, 0.8333, 0.4975], ["Ga", 0.0, 0.0, 0.4975], ["Ga", 0.1667, 0.3333, 0.4975], ["Ga", 0.3333, 0.6667, 0.4975], ["Ga", 0.3333, 0.1667, 0.4975], ["Ga", 0.5, 0.5, 0.4975], ["Ga", 0.6667, 0.8333, 0.4975], ["Ga", 0.5, 0.0, 0.4975], ["Ga", 0.6667, 0.3333, 0.4975], ["Ga", 0.8333, 0.6667, 0.4975], ["Ga", 0.8333, 0.1667, 0.4975], ["N", 0.1667, 0.6667, 0.4835], ["N", 0.3333, 1.0, 0.4835], ["N", 0.1667, 0.1667, 0.4835], ["N", 0.3333, 0.5, 0.4835], ["N", 0.5, 0.8333, 0.4835], ["N", 0.5, 0.3333, 0.4835], ["N", 0.6667, 0.6667, 0.4835], ["N", 0.8333, 1.0, 0.4835], ["N", 0.6667, 0.1667, 0.4835], ["N", 0.8333, 0.5, 0.4835], ["N", 0.0, 0.8333, 0.4835], ["N", 1.0, 0.3333, 0.4835], ["Ga", 0.1667, 0.6667, 0.441], ["Ga", 0.3333, 1.0, 0.441], ["Ga", 0.1667, 0.1667, 0.441], ["Ga", 0.3333, 0.5, 0.441], ["Ga", 0.5, 0.8333, 0.441], ["Ga", 0.5, 0.3333, 0.441], ["Ga", 0.6667, 0.6667, 0.441], ["Ga", 0.8333, 1.0, 0.441], ["Ga", 0.6667, 0.1667, 0.441], ["Ga", 0.8333, 0.5, 0.441], ["Ga", 0.0, 0.8333, 0.441], ["Ga", 1.0, 0.3333, 0.441], ["N", 0.0, 0.5, 0.427], ["N", 0.1667, 0.8333, 0.427], ["N", 0.0, 0.0, 0.427], ["N", 0.1667, 0.3333, 0.427], ["N", 0.3333, 0.6667, 0.427], ["N", 0.3333, 0.1667, 0.427], ["N", 0.5, 0.5, 0.427], ["N", 0.6667, 0.8333, 0.427], ["N", 0.5, 0.0, 0.427], ["N", 0.6667, 0.3333, 0.427], ["N", 0.8333, 0.6667, 0.427], ["N", 0.8333, 0.1667, 0.427], ["Ga", 0.0, 0.5, 0.3845], ["Ga", 0.1667, 0.8333, 0.3845], ["Ga", 0.0, 0.0, 0.3845], ["Ga", 0.1667, 0.3333, 0.3845], ["Ga", 0.3333, 0.6667, 0.3845], ["Ga", 0.3333, 0.1667, 0.3845], ["Ga", 0.5, 0.5, 0.3845], ["Ga", 0.6667, 0.8333, 0.3845], ["Ga", 0.5, 0.0, 0.3845], ["Ga", 0.6667, 0.3333, 0.3845], ["Ga", 0.8333, 0.6667, 0.3845], ["Ga", 0.8333, 0.1667, 0.3845], ["N", 0.1667, 0.6667, 0.3705], ["N", 0.3333, 1.0, 0.3705], ["N", 0.1667, 0.1667, 0.3705], ["N", 0.3333, 0.5, 0.3705], ["N", 0.5, 0.8333, 0.3705], ["N", 0.5, 0.3333, 0.3705], ["N", 0.6667, 0.6667, 0.3705], ["N", 0.8333, 1.0, 0.3705], ["N", 0.6667, 0.1667, 0.3705], ["N", 0.8333, 0.5, 0.3705], ["N", 0.0, 0.8333, 0.3705], ["N", 1.0, 0.3333, 0.3705], ["H", 0.3333, 1.0, 0.3483], ["H", 0.1667, 0.1667, 0.3483], ["H", 0.3333, 0.5, 0.3483], ["H", 0.5, 0.8333, 0.3483], ["H", 0.6667, 0.6667, 0.3483], ["H", 0.6667, 0.1667, 0.3483], ["H", 0.8333, 0.5, 0.3483], ["H", 0.0, 0.8333, 0.3483], ["H", 1.0, 0.3333, 0.3483], ["Ga", 0.999, 0.5049, 0.9998], ["Ga", 0.1645, 0.8344, 0.9993], ["Ga", 0.0018, 0.0027, 0.9981], ["Ga", 0.1692, 0.335, 0.0003], ["Ga", 0.3336, 0.6702, 0.9992], ["Ga", 0.3328, 0.1706, 0.999], ["Ga", 0.4993, 0.5014, 0.0018], ["Ga", 0.6668, 0.8369, 0.0005], ["Ga", 0.501, 0.0013, 0.0004], ["Ga", 0.6671, 0.3367, 0.9999], ["Ga", 0.8344, 0.6693, 0.0012], ["Ga", 0.8309, 0.1693, 0.9993], ["N", 0.1661, 0.6694, 0.0138], ["N", 0.3325, 0.0023, 0.0126], ["N", 0.1673, 0.1692, 0.0141], ["N", 0.3341, 0.5041, 0.0141], ["N", 0.4994, 0.8339, 0.0144], ["N", 0.5, 0.3338, 0.0142], ["N", 0.6672, 0.6701, 0.0139], ["N", 0.8356, 0.005, 0.0131], ["N", 0.666, 0.17, 0.014], ["N", 0.8332, 0.5018, 0.0147], ["N", 0.0001, 0.8354, 0.0139], ["N", 0.0002, 0.336, 0.0124], ["Ga", 0.1667, 0.6673, 0.0561], ["Ga", 0.333, 0.0004, 0.0558], ["Ga", 0.1667, 0.1667, 0.0562], ["Ga", 0.3333, 0.5009, 0.0565], ["Ga", 0.4996, 0.833, 0.0565], ["Ga", 0.4999, 0.3326, 0.0565], ["Ga", 0.667, 0.6675, 0.0566], ["Ga", 0.8344, 0.0011, 0.0559], ["Ga", 0.6666, 0.1672, 0.0564], ["Ga", 0.8334, 0.5001, 0.0567], ["Ga", 0.0004, 0.834, 0.0562], ["Ga", 0.9999, 0.3336, 0.0558], ["N", 0.0, 0.5, 0.0704], ["N", 0.1667, 0.8333, 0.0704], ["N", 0.0, 0.0, 0.0704], ["N", 0.1667, 0.3333, 0.0704], ["N", 0.3333, 0.6667, 0.0704], ["N", 0.3333, 0.1667, 0.0704], ["N", 0.5, 0.5, 0.0704], ["N", 0.6667, 0.8333, 0.0704], ["N", 0.5, 0.0, 0.0704], ["N", 0.6667, 0.3333, 0.0704], ["N", 0.8333, 0.6667, 0.0704], ["N", 0.8333, 0.1667, 0.0704], ["Ga", 0.0, 0.5, 0.113], ["Ga", 0.1667, 0.8333, 0.113], ["Ga", 0.0, 0.0, 0.113], ["Ga", 0.1667, 0.3333, 0.113], ["Ga", 0.3333, 0.6667, 0.113], ["Ga", 0.3333, 0.1667, 0.113], ["Ga", 0.5, 0.5, 0.113], ["Ga", 0.6667, 0.8333, 0.113], ["Ga", 0.5, 0.0, 0.113], ["Ga", 0.6667, 0.3333, 0.113], ["Ga", 0.8333, 0.6667, 0.113], ["Ga", 0.8333, 0.1667, 0.113], ["N", 0.1667, 0.6667, 0.127], ["N", 0.3333, 1.0, 0.127], ["N", 0.1667, 0.1667, 0.127], ["N", 0.3333, 0.5, 0.127], ["N", 0.5, 0.8333, 0.127], ["N", 0.5, 0.3333, 0.127], ["N", 0.6667, 0.6667, 0.127], ["N", 0.8333, 1.0, 0.127], ["N", 0.6667, 0.1667, 0.127], ["N", 0.8333, 0.5, 0.127], ["N", 0.0, 0.8333, 0.127], ["N", 1.0, 0.3333, 0.127], ["Ga", 0.1667, 0.6667, 0.1695], ["Ga", 0.3333, 1.0, 0.1695], ["Ga", 0.1667, 0.1667, 0.1695], ["Ga", 0.3333, 0.5, 0.1695], ["Ga", 0.5, 0.8333, 0.1695], ["Ga", 0.5, 0.3333, 0.1695], ["Ga", 0.6667, 0.6667, 0.1695], ["Ga", 0.8333, 1.0, 0.1695], ["Ga", 0.6667, 0.1667, 0.1695], ["Ga", 0.8333, 0.5, 0.1695], ["Ga", 0.0, 0.8333, 0.1695], ["Ga", 1.0, 0.3333, 0.1695], ["N", 0.0, 0.5, 0.1835], ["N", 0.1667, 0.8333, 0.1835], ["N", 0.0, 0.0, 0.1835], ["N", 0.1667, 0.3333, 0.1835], ["N", 0.3333, 0.6667, 0.1835], ["N", 0.3333, 0.1667, 0.1835], ["N", 0.5, 0.5, 0.1835], ["N", 0.6667, 0.8333, 0.1835], ["N", 0.5, 0.0, 0.1835], ["N", 0.6667, 0.3333, 0.1835], ["N", 0.8333, 0.6667, 0.1835], ["N", 0.8333, 0.1667, 0.1835], ["Ga", 0.0, 0.5, 0.226], ["Ga", 0.1667, 0.8333, 0.226], ["Ga", 0.0, 0.0, 0.226], ["Ga", 0.1667, 0.3333, 0.226], ["Ga", 0.3333, 0.6667, 0.226], ["Ga", 0.3333, 0.1667, 0.226], ["Ga", 0.5, 0.5, 0.226], ["Ga", 0.6667, 0.8333, 0.226], ["Ga", 0.5, 0.0, 0.226], ["Ga", 0.6667, 0.3333, 0.226], ["Ga", 0.8333, 0.6667, 0.226], ["Ga", 0.8333, 0.1667, 0.226], ["N", 0.1667, 0.6667, 0.24], ["N", 0.3333, 1.0, 0.24], ["N", 0.1667, 0.1667, 0.24], ["N", 0.3333, 0.5, 0.24], ["N", 0.5, 0.8333, 0.24], ["N", 0.5, 0.3333, 0.24], ["N", 0.6667, 0.6667, 0.24], ["N", 0.8333, 1.0, 0.24], ["N", 0.6667, 0.1667, 0.24], ["N", 0.8333, 0.5, 0.24], ["N", 0.0, 0.8333, 0.24], ["N", 1.0, 0.3333, 0.24], ["H", 0.3333, 1.0, 0.2622], ["H", 0.1667, 0.1667, 0.2622], ["H", 0.3333, 0.5, 0.2622], ["H", 0.5, 0.8333, 0.2622], ["H", 0.6667, 0.6667, 0.2622], ["H", 0.6667, 0.1667, 0.2622], ["H", 0.8333, 0.5, 0.2622], ["H", 0.0, 0.8333, 0.2622], ["H", 1.0, 0.3333, 0.2622], ["O", 0.7852, 0.2821, 0.7504], ["Sc", 0.4997, 0.797, 0.7299], ["Ti", 0.666, 0.521, 0.942], ["O", 0.4778, 0.1719, 0.6966], ["O", 0.9406, 0.6207, 0.704], ["O", 0.8234, 0.4388, 0.8221], ["O", 0.4243, 0.4164, 0.753], ["O", 0.6766, 0.0031, 0.7053], ["O", 0.5777, 0.2385, 0.8565], ["O", 0.6448, 0.4922, 0.6912], ["O", 0.2859, 0.069, 0.8009], ["Ti", 0.6496, 0.2974, 0.8204], ["O", 0.0233, 0.2475, 0.8597], ["Ti", 0.1618, 0.9177, 0.7826], ["O", 0.9976, 0.9233, 0.7771], ["O", 0.5434, 0.9709, 0.8474], ["O", 0.6589, 0.7437, 0.753], ["O", 0.3761, 0.8637, 0.7043], ["O", 0.1615, 0.8317, 0.958], ["Ti", 0.3209, 0.329, 0.9358], ["Sc", 0.9967, 0.3351, 0.6765], ["O", 0.5174, 0.5921, 0.8057], ["O", 0.8324, 0.8313, 0.868], ["O", 0.9837, 0.4796, 0.6502], ["Sc", 0.6072, 0.5486, 0.7709], ["Ti", 0.6546, 0.6734, 0.6766], ["O", 0.5027, 0.6542, 0.6984], ["Ti", 0.8288, 0.8318, 0.9058], ["O", 0.5174, 0.3893, 0.9106], ["Ti", 0.3941, 0.6055, 0.827], ["O", 0.7961, 0.1733, 0.9588], ["O", 0.3209, 0.4769, 0.913], ["O", 0.3232, 0.4322, 0.8495], ["Ti", 0.3395, 0.8354, 0.6666], ["O", 0.5653, 0.365, 0.797], ["O", 0.0165, 0.5428, 0.7615], ["Sc", 0.6562, 0.1518, 0.6774], ["Ti", 0.8188, 0.3312, 0.9344], ["O", 0.3144, 0.6722, 0.9595], ["O", 0.645, 0.3159, 0.6513], ["O", 0.865, 0.0177, 0.7503], ["O", 0.2299, 0.1143, 0.7461], ["O", 0.6325, 0.1362, 0.8013], ["O", 0.8273, 0.6535, 0.9607], ["Sc", 0.0013, 0.8177, 0.6786], ["O", 0.199, 0.3582, 0.9603], ["O", 0.6706, 0.662, 0.9141], ["O", 0.1057, 0.7463, 0.8003], ["O", 0.7882, 0.6958, 0.7985], ["Ti", 0.7949, 0.8561, 0.7776], ["O", 0.5342, 0.9144, 0.9103], ["Sc", 0.2128, 0.648, 0.7811], ["O", 0.831, 0.0041, 0.9127], ["Ti", 0.5644, 0.9339, 0.812], ["Ti", 0.0061, 0.6713, 0.9329], ["O", 0.0306, 0.9866, 0.6507], ["O", 0.3959, 0.7651, 0.8071], ["O", 0.4933, 0.9884, 0.6503], ["Ti", 0.8362, 0.9966, 0.7099], ["O", 0.1831, 0.1876, 0.9126], ["O", 0.9936, 0.5119, 0.959], ["Sc", 0.3894, 0.2356, 0.7752], ["Ti", 0.8789, 0.4741, 0.7341], ["Ti", 0.311, 0.0282, 0.7245], ["O", 0.7142, 0.8931, 0.8092], ["O", 0.1864, 0.467, 0.6996], ["O", 0.1439, 0.3285, 0.7502], ["O", 0.6881, 0.3654, 0.9597], ["O", 0.7753, 0.5258, 0.7558], ["O", 0.8184, 0.1766, 0.6521], ["O", 0.3242, 0.1843, 0.9586], ["O", 0.3372, 0.9921, 0.9085], ["O", 0.6596, 0.7921, 0.6498], ["O", 0.5665, 0.9415, 0.7629], ["O", 0.3349, 0.6787, 0.65], ["Sc", 0.1683, 0.0098, 0.934], ["O", 0.1479, 0.6678, 0.9151], ["Sc", 0.0684, 0.1363, 0.7649], ["O", 0.3412, 0.2047, 0.6497], ["O", 0.1286, 0.2114, 0.8043], ["Sc", 0.483, 0.5341, 0.8852], ["Sc", 0.0028, 0.1891, 0.9006], ["O", 0.6884, 0.2239, 0.9077], ["Ti", 0.1492, 0.3334, 0.8319], ["O", 0.3349, 0.6285, 0.7489], ["Sc", 0.1663, 0.1545, 0.6744], ["Sc", 0.3461, 0.8477, 0.9343], ["Ti", 0.4886, 0.3266, 0.678], ["Sc", 0.1746, 0.5084, 0.9354], ["O", 0.2429, 0.8802, 0.751], ["O", 0.504, 0.5055, 0.6502], ["O", 0.9902, 0.8179, 0.9144], ["Ti", 0.2902, 0.4504, 0.7324], ["O", 0.5075, 0.4842, 0.9616], ["O", 0.8399, 0.6711, 0.651], ["O", 0.9833, 0.3436, 0.9178], ["O", 0.5091, 0.9856, 0.9608], ["O", 0.1749, 0.8212, 0.652], ["Ti", 0.6288, 0.1308, 0.7604], ["Sc", 0.6697, 0.401, 0.8843], ["Sc", 0.9039, 0.5928, 0.7927], ["O", 0.5167, 0.6939, 0.8572], ["O", 0.6406, 0.5296, 0.8595], ["Sc", 0.3316, 0.5057, 0.6698], ["O", 0.3396, 0.3432, 0.6957], ["O", 0.1739, 0.9876, 0.6971], ["Ti", 0.6681, 0.9899, 0.9396], ["O", 0.8295, 0.3421, 0.6973], ["O", 0.9909, 0.1482, 0.6966], ["O", 0.8243, 0.8286, 0.6972], ["O", 0.6705, 0.859, 0.9605], ["O", 0.1572, 0.3273, 0.6501], ["Sc", 0.5124, 0.0561, 0.8853], ["O", 0.1941, 0.505, 0.8122], ["Sc", 0.8237, 0.4927, 0.6711], ["O", 0.0254, 0.0023, 0.9596], ["O", 0.4786, 0.1476, 0.7512], ["O", 0.8289, 0.5076, 0.9149], ["Sc", 0.6954, 0.7081, 0.8379]]}, "definitions": "The barrier for holes is the channel's valence edge less the insulator's, and that for electrons is the insulator's conduction edge less the channel's. By our own rule, the glass's valence edge passes over one filled level for every 20 anions, which in oxides usually puts it 0.2 to 0.7 eV under the highest, and with nitrogen can put it further. Its conduction edge passes over up to as many empty levels that are spread over fewer than ten atoms.", "run_times": ["r²SCAN and HSE06 on the channel's crystal (4 atoms): 11 s on 16 vCPUs (Intel Xeon).", "melt, quench and vibrations of the glass with PET-MAD, 6 runs (110 atoms): 2,311 to 3,301 s each on 4 vCPUs (AMD EPYC).", "r²SCAN relaxation of the glass in the DFT code, 6 runs (110 atoms): 186 to 826 s each on 16 vCPUs (AMD EPYC, Intel Xeon).", "levels of the glass in the DFT code, once with HSE06 and twice with dielectric-dependent PBE0, 6 runs (110 atoms): 238 to 871 s each on 16 vCPUs (AMD EPYC, Intel Xeon).", "melt and quench of the insulator on the channel with PET-MAD, 10 runs (287 atoms): 750 to 1,687 s each on 16 vCPUs (AMD EPYC, Intel Xeon).", "r²SCAN relaxation of the stack in the DFT code, 10 runs (377 atoms): 358 to 1,179 s each on 16 vCPUs (AMD EPYC, Intel Xeon)."]}